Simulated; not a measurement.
{"formula": "Cs3PdH5", "space_group": "P4/mbm", "property": "spin–orbit splittings at the band edges", "method": {"name": "r²SCAN with spin–orbit coupling", "program": "dft", "known_error": "In our tests on 11 semiconductors with no atom heavier than tellurium, r²SCAN's split-off energies were typically 5% under the measured ones (in Carrier and Wei, arXiv:cond-mat/0403409), while its gaps are usually too narrow, and its spin splittings have had only one test against measurement (Sakano et al., arXiv:1205.3005)."}, "notes": ["The bands, and so the gap, were made self-consistent with spin–orbit coupling, with no atom moved.", "The crystal has an inversion, which with time reversal keeps every level twofold, so no band's spins are split.", "The remaining notes are on the crystal's structure and ground state.", "The gap in r²SCAN is typically 20 to 30% too narrow, by our tests."], "values": {"r²SCAN_gap_without_the_coupling_eV": 2.55, "r²SCAN_gap_with_the_coupling_eV": 2.54, "valence_top_at": "Z", "conduction_bottom_at": "M", "valence_spin_splitting_meV": 0, "valence_spin_splitting_coefficient_α_eV_Å": 0, "conduction_spin_splitting_meV": 0, "conduction_spin_splitting_coefficient_α_eV_Å": 0}, "structure": {"cell": {"a": 8.14, "c": 6.316}, "sites": [["Cs", "2a", 0, 0, 0], ["Cs", "4h", 0.1838, 0.6838, 0.5], ["Pd", "2d", 0, 0.5, 0], ["H", "2b", 0, 0, 0.5], ["H", "8k", 0.3974, 0.8974, 0.1823]], "relaxed_in": "r²SCAN", "starting_structure": "a calculated one from the Materials Project"}, "ground_state": {"method": "r²SCAN", "program": "dft", "energy_above_hull_meV_per_atom": 0, "magnetic_order": "none"}, "notes_on_the_results": {"notes": ["Without the coupling, neither edge is a threefold level that lies clear of the other bands, so no split-off energy is given."]}, "run_times": {"this_property": ["r²SCAN+SOC single point with band energies (18 atoms, 24 k-points, with a search for the band edges over many further k-points): 15 s on 16 vCPUs (AMD EPYC)."]}}